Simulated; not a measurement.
{"formula": "Na5PuO5", "space_group": "C2/m", "property": "Bader charges", "method": {"name": "r²SCAN+U (U = 1 eV on Pu), with Bader's analysis of the density", "program": "our DFT code", "known_error": "In our tests on over 100 crystals, our DFT code's and VASP's mean charges of an element differed by 0.01 e in the median, and by about 0.3 e at most, in perchlorates, where our DFT code's match a calculation with all the electrons."}, "notes": ["A Bader charge is not an oxidation state: in a salt it's usually smaller, and in an alloy it also counts how the atoms share the space.", "Our own script averages the atoms' charges, and gives any maximum of the density on a bond between two like atoms of a non-metal or metalloid to those atoms.", "The values leave out spin–orbit coupling.", "The remaining notes are on the crystal's structure and ground state.", "With spin–orbit coupling a gap in r²SCAN+U is usually too narrow, so it needn't be nearer the real one than the gap without.", "r²SCAN+U can choose the wrong magnetic order, or give one to a crystal that really has none."], "caution": "The crystal's structure or ground state is in some doubt; see the notes after the results.", "structure": {"cell": {"a": 10.896, "b": 4.581, "c": 6.541, "beta": 108.74}, "sites": [["Na", "2a", 0, 0, 0], ["Na", "4i", 0.3005, 0, 0.1703], ["Na", "4i", 0.3207, 0, 0.6438], ["Pu", "2c", 0, 0, 0.5], ["O", "2d", 0, 0.5, 0.5], ["O", "4i", 0.1385, 0, 0.3382], ["O", "4i", 0.1501, 0, 0.8046]], "relaxed_in": "r²SCAN+U (U = 1 eV on Pu)", "starting_structure": "a calculated one from the Open Quantum Materials Database"}, "values": {"mean_charges_e": {"Na": 0.85, "Pu": 2.51, "O": -1.36}, "mean_basin_volumes_Å3": {"Na": 8.9, "Pu": 15.2, "O": 18.3}}, "ground_state": {"method": "r²SCAN+U", "program": "our DFT code", "energy_above_hull_meV_per_atom": 0, "magnetic_order": "antiferromagnetic"}, "notes_on_the_results": {"notes": ["The basins leave out 2% of the cell, where the density is under 0.001 electrons per bohr³.", "The remaining notes are on the crystal's structure and ground state.", "The ground state's moments on plutonium are the spins alone, without the orbital moments that spin–orbit coupling brings. The real moments on plutonium, and their order, may be quite different, or they may vanish."]}, "run_times": {"this_property": ["Our DFT code, r²SCAN+U single point with Bader charges (22 atoms, 144 k-points, spin-polarised): 97 s on 16 vCPUs (Intel Xeon)."]}}